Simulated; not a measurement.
{"formula": "KInSi2O6", "space_group": "C2/c", "property": "band gap", "method": {"name": "HSE06, without phonons or spin–orbit coupling, but for the values that name the coupling", "program": "dft", "known_error": "In our tests on crystals other than halides to which it gave 4 to 6 eV, HSE06 missed 14 measured band gaps by 0.4 eV on average, nearly always too narrow, and 28 edges of absorption by as much, either way."}, "notes": ["HSE06's band edges were sought on its k-mesh, at points where the ground state's bands lie at or near their edges, and where its own levels pointed to a narrower gap. So a place that symmetry doesn't fix is usually taken from those bands, and is only rough.", "Coordinates of k are in the reciprocal axes of the conventional cell."], "structure": {"cell": {"a": 9.99, "b": 9.439, "c": 5.391, "beta": 103.97}, "sites": [["K", "4e", 0, 0.1871, 0.25], ["In", "4e", 0, 0.6081, 0.25], ["Si", "8f", 0.2152, 0.0848, 0.7877], ["O", "8f", 0.1167, 0.4286, 0.1378], ["O", "8f", 0.1511, 0.2391, 0.7244], ["O", "8f", 0.1605, 0.0123, 0.0249]], "relaxed_in": "r²SCAN", "starting_structure": "a calculated one from the Open Quantum Materials Database"}, "values": {"band_gap_eV": 5.49, "gap_type": "indirect, but nearly direct", "valence_top_at": "near k = (0.56, 0, −0.02)", "conduction_bottom_at": "Γ", "least_direct_gap_eV": 5.52, "least_direct_gap_at": "Γ", "band_gap_with_spin_orbit_eV": 5.49}, "ground_state": {"method": "r²SCAN", "program": "dft", "energy_above_hull_meV_per_atom": 6, "band_gap_eV": 4.37, "magnetic_order": "none"}, "notes_on_the_results": {"notes": ["Spin–orbit coupling doesn't change the gap in r²SCAN on this structure, and so is taken not to change HSE06's."]}, "run_times": {"this_property": ["HSE06 single point with band energies (20 atoms, 24 k-points, bands at 5 k-points): 21 s on 16 vCPUs (Intel Xeon).", "r²SCAN+SOC single point with band energies (20 atoms, 40 k-points, with a search for the band edges over many further k-points): 47 s on 16 vCPUs (Intel Xeon).", "Together these used 18 vCPU-minutes.", "Of these, the runs added for a study of the band edges with spin–orbit coupling (methods run: r²SCAN+SOC) used 13 vCPU-minutes.", "A calculation may also rest on runs that weren't added for it."]}}